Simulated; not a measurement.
{"formula": "Hf7N8", "space_group": "P-1", "property": "orbital make-up of the electronic states", "method": {"name": "r²SCAN, with Löwdin's projections of the states", "program": "our DFT code", "known_error": "In our tests on 61 crystals, our DFT code and VASP agreed within 0.05 eV on a centre and 1 point on a share nine times in ten, but another choice of orbitals often changes a share by 10 to 60% of itself, and typically moves a centre by 0.1 eV, or by 0.3 for an early metal's d and 0.7 for a metal's p."}, "notes": ["Our DFT code projects the states on free atoms' orbitals, made orthogonal by Löwdin's method, and our own script averages over energy, so counts and shares are approximate.", "A shell's centre is the mean energy of the middle 80% of its filled states, over all its element's atoms, and its marks are the means around their 10% and 90% points. Its count includes its share of the bonds, so a formally empty shell has one too.", "What a shell has below the lowest energy that is counted, as in the 2s bands of N, O and F, is left out, so its count can be short.", "Energies are from the Fermi level, and states are counted down to −12 eV. A shell may have gaps between its marks, so its centre is a mean and needn't be a level. Weight in a distant band can pull a mark far out, and the centre too.", "Densities of states are of both spins, and are converged to about 5%, except beside narrow peaks and in dips. Those at the Fermi level are averaged over about 0.1 eV, so beside a steep edge they take in its tail.", "The rest of the states lies in shells that aren't named, such as most elements' outer s, or in no orbital, as between the atoms. Most metals' empty p shells aren't projected on, so their neighbours' counts and shares take in part of that weight.", "These states are calculated without spin–orbit coupling, which would split Hf 5d."], "values": {"filled_shells": {"Hf 5d": {"electrons_per_atom": 2.2, "centre_eV": -4.74, "lower_mark_eV": -7.1, "upper_mark_eV": -0.8}, "N 2p": {"electrons_per_atom": 4.1, "centre_eV": -5.07, "lower_mark_eV": -7.0, "upper_mark_eV": -3.2}}, "states_at_the_fermi_level_per_eV_per_atom": 0.2, "mean_states_per_eV_per_atom_in_ranges_from_the_fermi_level": {"−1.5 to 0 eV": 0.16, "−0.3 to 0 eV": 0.2, "0 to 0.3 eV": 0.21, "0 to 1.5 eV": 0.27}, "shares_at_the_fermi_level_percent": {"Hf 5d": 77, "N 2p": 20, "the rest": 3}, "states_at_the_fermi_level_per_eV_per_atom_of_its_element": {"Hf 5d": 0.34, "N 2p": 0.075}}, "structure": {"cell": {"a": 5.501, "b": 5.519, "c": 6.38, "alpha": 89.97, "beta": 73.09, "gamma": 80.29}, "sites": [["Hf", "1a", 0, 0, 0], ["Hf", "2i", 0.0048, 0.5014, 0.7421], ["Hf", "2i", 0.4788, 0.7506, 0.1339], ["Hf", "2i", 0.4935, 0.7644, 0.6232], ["N", "2i", 0.2494, 0.6231, 0.9349], ["N", "2i", 0.2583, 0.609, 0.4369], ["N", "2i", 0.2595, 0.1349, 0.6953], ["N", "2i", 0.2622, 0.1306, 0.1738]], "relaxed_in": "r²SCAN", "starting_structure": "a calculated one from the Open Quantum Materials Database"}, "ground_state": {"method": "r²SCAN", "program": "our DFT code", "energy_above_hull_meV_per_atom": 0, "magnetic_order": "none"}, "notes_on_the_results": {"notes": ["Within 1.5 eV of the Fermi level the density of states, per eV and atom and averaged over about 0.1 eV, is highest (0.36) at +1.35 eV. Within 1.5 eV of the Fermi level it is lowest (0.086) at the lower end of that range."]}, "run_times": {"this_property": ["Our DFT code, r²SCAN single point with density of states (15 atoms, 294 k-points, 1,716-point k-mesh for the density of states): 2.0 min on 16 vCPUs (AMD EPYC)."]}}